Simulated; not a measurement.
{"formula": "RaSrCu2O4", "space_group": "P4/mmm", "property": "magnetic ground state among collinear orders", "method": {"name": "r²SCAN+U (U = 3 eV on Cu)", "program": "dft", "known_error": "It can choose the wrong order, or give one to a crystal that really has none, and on three antiferromagnets of divalent Cu in our tests, r²SCAN with a U made the strongest coupling 1.3 to 1.9 times the measured one."}, "notes": ["The moments are spins alone, and a site's is that within a sphere whose radius is about 0.4 of its atom's shortest bond.", "The values with spin–orbit coupling rest on a further run, with no atom moved and the spins started along c. All the others leave it out.", "Nearly all the compounds of Ra from which the hull is built are copies of like elements' compounds, so a missing competing phase is likelier than usual.", "In our tests on ten oxides and oxychlorides of divalent Cu, the gap in r²SCAN with a U missed measured ones by 0.4 eV on average, and was from 1.0 too narrow to 0.4 too wide."], "caution": "Some of these results are doubtful; see the notes after them.", "structure": {"cell": {"a": 3.966, "c": 7.431}, "sites": [["Ra", "1a", 0, 0, 0], ["Sr", "1b", 0, 0, 0.5], ["Cu", "2h", 0.5, 0.5, 0.2786], ["O", "4i", 0, 0.5, 0.2732]], "relaxed_in": "r²SCAN+U (U = 3 eV on Cu)", "starting_structure": "a guess, made by putting other elements into another crystal's structure, with its cell estimated from like compounds, by learned potentials and a fit to DFT's volumes"}, "values": {"magnetic_order": "antiferromagnetic", "kind_of_order_is_decided_in_this_method": true, "net_moment_μB_per_formula_unit": 0.0, "site_moments_μB": {"Cu": [0.52, -0.52]}, "with_spin_orbit": {"sizes_of_spin_moments_μB": {"Cu": 0.52}}, "without_it_on_the_same_k_points": {"sizes_of_spin_moments_μB": {"Cu": 0.52}}, "list_of_orders": [{"order": "the ground state's order (spins opposed in all of the Cu–Cu pairs at 3.29 Å, all at 3.97 Å and none at 4.14 Å)", "energy_meV_per_magnetic_atom": -125}, {"order": "spins opposed in all of the Cu–Cu pairs at 3.29 Å, all at 3.97 Å and all at 4.14 Å", "energy_meV_per_magnetic_atom": -125}, {"order": "spins opposed in none of the Cu–Cu pairs at 3.29 Å, all at 3.97 Å and all at 4.14 Å", "energy_meV_per_magnetic_atom": -124}, {"order": "spins opposed in none of the Cu–Cu pairs at 3.29 Å, all at 3.97 Å and none at 4.14 Å", "energy_meV_per_magnetic_atom": -124}, {"order": "parallel spins (0.1 μB on Cu)", "energy_meV_per_magnetic_atom": 0}]}, "ground_state": {"method": "r²SCAN+U", "program": "dft", "energy_above_hull_meV_per_atom": 51}, "notes_on_the_results": {"notes": ["By their coarse meshes of k-points, the list's energies can be several meV off.", "Spins are opposed in all of the Cu–Cu pairs at 3.29 Å and in all at 3.97 Å. The spins form (111) layers 1.2 to 1.5 Å apart, two up and two down. The pairs that O bridges at over 140° are Cu–O–Cu at 3.97 Å (178°), all opposed.", "This is the lowest state found from 15 collinear starts. The list's distances and energies, per Cu, are from rougher runs with fewer k-points, on the structure relaxed from parallel spins. With the full k-points, and relaxed only where that promised a gain, this state lies 109 meV per Cu below the state without moments. Relaxing this order promised next to no gain, so its structure is the one to which the parallel start relaxed. In rougher runs, whose k-points may differ, another magnetic order lies only 1.5 meV per Cu above the one that is given, and has a gap in r²SCAN+U that is about 0.4 eV narrower. The list leaves out further states, from −21 up. In the list, the state at 0 is a metal.", "The electrons with a U may settle in several states, and this is the lowest that a search found in this cell."]}}